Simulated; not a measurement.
{"material": "amorphous Ge₄₃Si₁₉Te₃₈", "nominal_atomic_percent": {"Ge": 43.0, "Si": 19.0, "Te": 38.0}, "how_its_cells_were_made": "A learned potential (a NEP) cooled 6 melts of about 100 atoms (starting temperature 1200 K) at 0.7 K/ps, under 0.3 GPa, and another, PET-MAD, annealed them. VASP, in r²SCAN+rVV10 without spin, then relaxed each glass's atoms and volume at 0 K. The melts were cooled under a load, which was chosen to bring six trial glasses near their measured densities. So fast a quench leaves more disorder than a real glass has, and the composition may really crystallise or unmix.", "cell": "Number 4 of 6. One cell's values scatter about the glass's.", "atoms_in_the_cell": {"Ge": 43, "Si": 19, "Te": 38}, "structure": {"method": "A learned potential's quench, last relaxed in r²SCAN+rVV10 by our DFT code.", "cubic_cell_side_angstrom": 14.243, "positions_angstrom": {"Ge": [[11.19, 9.39, 8.77], [11.41, 2.68, 2.78], [6.57, 7.57, 7.46], [3.25, 3.25, 1.38], [0.16, 4.49, 13.57], [1.8, 6.57, 3.9], [4.42, 8.09, 6.16], [12.61, 10.91, 10.04], [3.62, 14.11, 13.12], [6.88, 7.98, 12.96], [5.88, 6.52, 9.59], [5.47, 0.95, 6.83], [6.72, 3.16, 6.76], [1.71, 5.21, 5.97], [12.82, 7.75, 7.88], [9.62, 0.9, 7.71], [12.95, 11.2, 2.23], [12.75, 10.1, 12.38], [8.63, 4.92, 1.22], [0.75, 9.21, 12.62], [12.25, 5.37, 7.74], [12.62, 4.28, 1.01], [2.85, 10.43, 13.23], [9.6, 6.3, 10.2], [0.85, 8.04, 8.83], [13.56, 6.59, 3.97], [5.38, 2.1, 2.25], [13.51, 5.53, 11.56], [1.1, 10.49, 3.12], [3.1, 8.74, 3.93], [9.24, 13.35, 3.91], [13.34, 12.08, 5.86], [1.59, 2.47, 13.83], [5.35, 9.99, 13.85], [2.7, 6.83, 7.56], [11.04, 8.44, 13.03], [5.77, 13.87, 0.28], [13.5, 4.83, 5.71], [11.98, 6.37, 2.09], [9.85, 8.77, 4.92], [0.9, 7.3, 11.17], [10.88, 9.89, 2.78], [2.94, 5.62, 1.96]], "Si": [[8.27, 13.41, 8.79], [10.03, 0.28, 0.05], [12.41, 11.7, 14.11], [2.93, 3.23, 5.37], [2.29, 11.41, 1.13], [7.33, 9.39, 8.82], [9.58, 13.21, 10.76], [11.25, 6.27, 11.99], [8.93, 9.22, 12.17], [11.87, 13.19, 9.99], [10.72, 8.17, 1.15], [13.63, 13.59, 13.45], [9.23, 8.64, 9.94], [6.29, 11.32, 5.96], [1.58, 6.2, 0.13], [10.13, 12.23, 14.15], [9.91, 5.04, 8.19], [7.91, 11.37, 7.66], [8.87, 11.56, 12.32]], "Te": [[13.79, 0.22, 11.07], [4.24, 10.51, 7.21], [10.1, 5.0, 3.48], [1.51, 12.55, 4.82], [2.91, 1.51, 7.22], [8.23, 7.53, 1.32], [5.27, 3.89, 4.5], [13.63, 4.0, 9.46], [0.22, 8.25, 0.76], [8.85, 0.99, 12.16], [5.92, 14.19, 9.23], [3.84, 5.01, 9.08], [2.84, 12.3, 11.42], [12.11, 13.31, 3.67], [5.84, 13.49, 4.76], [10.25, 10.85, 6.69], [3.23, 2.09, 11.81], [6.38, 12.17, 12.4], [8.46, 6.1, 6.39], [12.94, 2.4, 5.01], [12.19, 0.15, 7.72], [4.59, 7.68, 1.95], [13.19, 8.76, 5.46], [1.73, 2.34, 3.34], [6.28, 3.92, 0.54], [5.42, 9.04, 10.52], [8.67, 1.0, 2.02], [3.09, 6.44, 12.36], [9.37, 2.89, 9.39], [1.51, 13.87, 0.69], [4.8, 11.67, 1.77], [10.49, 4.34, 13.52], [8.88, 1.98, 5.5], [12.39, 1.17, 0.4], [8.83, 11.37, 1.9], [0.79, 10.68, 9.0], [7.47, 5.31, 11.39], [7.15, 9.51, 4.42]]}}, "density": {"method": "The volume that VASP's r²SCAN+rVV10 gave after the learned potential's quench.", "known_error": "It was about 4% under the measured density in 32 chalcogenide glasses and films.", "g_per_cm3": 4.89}, "thermal_conductivity": {"method": "Calculated by the harmonic theory of Allen and Feldman, in r²SCAN+rVV10 without spin, by our plane-wave PAW DFT code. That relaxed the cell's atoms again at its volume, to 0.003 eV/Å, and found its force constants by perturbation theory, at 300 eV and Γ. They were interpolated to 4×4×4 wavevectors. The long-ranged forces of the Born charges are left out in this cell, where the filled and empty levels at that k-point, which may be a defect's, lie within 0.5 eV, and the levels there are smeared by 0.05 eV. A mode's diffusivity sums its couplings to the others by the heat flux, and we gave that sum's delta function a Gaussian's standard deviation of 0.43 meV, which is four spacings of the lower half of the modes. The modes have Bose–Einstein statistics, and the structure is frozen at every temperature. Anharmonicity, the long free paths of sound waves, any electrons' heat and a film's interfaces are left out.", "known_error": "It usually reads low, and it failed its check on changes. For about 35 chalcogenide glasses and films at room temperature, it gave a median of about 0.75 of the measured value, and 0.6 to 1.15 for eight in ten. Most bulk selenides read about 0.7, as did Ge₂Sb₂Te₅, the best-measured film, while one laboratory's films and two Te-rich glasses mostly read high. It followed the changes among bulk Ge–Ga–Se glasses, but among like tellurides it did worse than assuming none. Other temperatures are unchecked, and many such glasses soften or crystallise below 600 K.", "at_300_k_w_per_m_k": 0.171, "along_x_y_and_z_at_300_k_w_per_m_k": [0.171, 0.159, 0.182], "by_temperature_w_per_m_k": {"100 K": 0.151, "150 K": 0.162, "200 K": 0.167, "250 K": 0.169, "300 K": 0.171, "400 K": 0.172, "500 K": 0.173, "600 K": 0.173}}, "run_times": ["r²SCAN+rVV10 relaxation, perturbation theory and Allen–Feldman sums in our DFT code (100 atoms): 873 s on 16 vCPUs (AMD EPYC)."]}